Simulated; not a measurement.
{"fragment": "H2", "formula": "H2", "covered_by": "PhEt*, 2 in the cell, or 1.1 a nm²", "abbreviations": {"PhEt": "ethylbenzene, C8H10"}, "face": "Mo(110)", "about": "Part of a network of reactions for the thermal atomic layer deposition of Mo on itself. The slab was cut from the crystal at rev-vdW-DF2's lattice (a = 3.149 Å), and is 6.7 Å thick, with its lowest 50% of atoms held. In rev-vdW-DF2's tests of this slab with Cl, CO and an adatom, a finer k-mesh than the energies' moved an energy of adsorption by up to 0.03 eV (1.5%), a wider cell (where the site was the same) by 0.02 eV (0.8%), and more held layers by 0.02 eV (0.9%), where the percentages are of those energies' mean size. ", "method": "Plane-wave PAW DFT in our DFT code. rev-vdW-DF2 made the structures and vibrations, from starts that learned potentials proposed, and r²SCAN+rVV10, optB88-vdW and RPBE are single points on those structures. optB88-vdW is close kin to rev-vdW-DF2, so their agreement shows little. RPBE has no dispersion, so it binds large fragments too weakly, to the slab and to each other. A star marks what is adsorbed. Energies are electronic, with no zero-point energy unless they say so. PET-MAD ran with D3 dispersion. The slab is Mo100, with its lowest 50 atoms held, in a cell of 1.75 nm² by 25 Å, with a dipole correction. Its k-mesh is 2×2 shifted for structures and 3×3 for energies, which are extrapolated from a Gaussian smearing of 0.2 eV. Each energy had a search for lower electronic states. rev-vdW-DF2's also tested for a magnet, and the other methods have spin only where it found one. In a bond or a structure the slab's atoms are marked (s) and the layer's (l), and z is from the slab's highest atom under the layer alone. Atoms count as bonded within 1.22 times the sum of their covalent radii plus 0.1 Å, and hollows of different stacking aren't told apart. Wavenumbers are with the slab held still, so by the reduced mass the stretch of a bond to one of its atoms is too low, by up to about half where that atom is much the lighter. The layer is held still too, so the stretch of a heavy atom's bond to one of its light atoms can be several times too low. The layer's copies are spectators, and whatever the equation names is added to them. Every structure has that same count, which stay whole on the slab but are arranged anew, and its energy is taken against the layer alone, as its own search arranged it, which needn't be the lowest way. What is added can squeeze the spectators into the rest of a small cell, which can cost more than on a wide face at this coverage. Only a metal atom that is added, bare or in a complex, may bond to spectators, and not if one of its ligands is their like. Any other bond to one counts as another species, and so as another step. Whether such a layer would form, or last at a process's temperature, isn't tested here.", "the_layer_alone_in_rev-vdW-DF2": {"copies_by_their_bonds": {"C to 1 Mo (×3); C to 2 Mo (×2); C to 3 Mo": 2}}, "known_errors": ["Against 9 binding energies of H, O and small molecules on Ru, Rh and Ir, derived from measurements, the mean absolute error was 0.33 eV (29% of the mean size) in rev-vdW-DF2, 0.49 (43%) in r²SCAN+rVV10, 0.33 (29%) in optB88-vdW and 0.29 (25%) in RPBE. In rev-vdW-DF2, all of them were too strong. RPBE's error is mostly that of NH₃ and two alkanes, which it binds too weakly or not at all. In rev-vdW-DF2, 7 differences between them of over 0.2 eV (0.61 on average) were 25% off, and 100% had the right sign. So rev-vdW-DF2 missed our pass mark (0.2 eV and 25%, with differences under 50% off and 85% right in sign). Trends between faces are barely tested. No measured case had a halogen, a precursor or a large ligand, or was on Mo or a compound.", "That check is of clean faces. Among spectators only two values were checked, water's binding among O on Ru and CO's barrier to burning among O on Rh (with 0.44 of a layer, against the measured 0.5), and the mean absolute error was 0.18 eV (20% of the mean size) in rev-vdW-DF2, 0.33 (37%) in r²SCAN+rVV10, 0.18 (21%) in optB88-vdW and 0.27 (30%) in RPBE. These are too few for a pass.", "A lower arrangement may exist. A fragment that is no step's reactant has seldom had such a start.", "Of 161 random states and tops on covered faces, a search twice as long from another seed found one lower by over 0.1 eV for 29 (18%), by 1.12 eV at most, and only a higher one for 25. It found one for 1 of the 2 that had none.", "In 14 random cases with no spin in the narrower cells, VASP's r²SCAN+rVV10 gave the saddles' heights over their two ends within 0.008 eV of this program's on average (1.0% of their mean size), and 0.04 eV at worst."], "search": "The learned potential PET-MAD relaxed 56 starts, and then 32 changes to the lowest. The starts brought the free molecule down onto the layer or into a hole in it, or took its poses from the clean face, so a lower form may lie behind a barrier. Some were set aside, as it broke up (6 starts). Another learned potential relaxed the lowest again. DFT relaxed 5 of the proposed structures.", "reaction": "H2(g) → H2*", "its_energy_eV": {"covered": {"rev-vdW-DF2": -0.39, "r²SCAN+rVV10": -0.47, "optB88-vdW": -0.34, "RPBE": -0.2, "range": "0.27 eV, 77% of their mean size (0.13 eV without RPBE)", "signs": "agree"}, "clean": {"rev-vdW-DF2": -0.4, "r²SCAN+rVV10": -0.49, "optB88-vdW": -0.35, "RPBE": -0.21}}, "rise_from_the_clean_face_eV": {"rev-vdW-DF2": 0.02, "r²SCAN+rVV10": 0.02, "optB88-vdW": 0.01, "RPBE": 0.01, "range": "0.01 eV, of values near zero (0.01 eV without RPBE)", "signs": "too near zero to tell"}, "entrance": "PET-MAD pressed the molecule through the layer onto the slab and lifted it off in several ways, and DFT relaxed only the highest point of the lowest one or two, with the height of its centre held and springs that keep its bonds from stretching far, which can raise it. A point whose layer then moved by over 0.8 Å is passed over, so the easiest way in may be lower. It lay 3.6 Å from the slab, and at -0.05 eV against the free molecule in rev-vdW-DF2. So no clear barrier over the gas was seen, but the potential may hide one further in. The layer moved by up to 0.6 Å in that relaxation, so a point further in may lie higher.", "in_rev-vdW-DF2": {"bonded": "H to 1 Mo (×2)", "bonded_on_the_clean_face": "H to 1 Mo (×2)", "bonds_to_the_slab_Å": {"H1–Mo(s)": [1.91], "H2–Mo(s)": [1.91]}, "own_bonds_Å": {"H1–H2": 0.87}, "bader_charge_e": -0.17, "bader_charges_e": {"H1": -0.08, "H2": -0.08}, "work_function_eV": {"the_layer_alone": 3.9, "with_it": 3.82}, "wavenumbers_cm-1": "201 223 298 855 1497 2595", "to_the_nearest_spectators_Å": ["H1–H(l) 4.31", "H2–H(l) 4.31"], "structure_Å": "H1 0.00 0.00 1.81; H2 -0.71 0.50 1.81; Mo(s) -0.35 0.25 -0.05; H(l) 3.46 -2.55 2.10; H(l) -4.26 2.91 2.10"}, "notes": ["Some of the clean face's values are from a cell of another width."], "doubts": ["Some of these results are doubtful; see the notes after them."], "notes_on_the_results": {"doubts": ["On PET-MAD 6 of 56 starts of H2* broke up, so it may split where it reaches the slab, as most of those starts put it in a ready hole in the layer. Its state is only the lowest that stayed whole.", "On PET-MAD 17 of 40 starts of H2* on the clean face broke up, so it may split as it lands. Its state is only the lowest that stayed whole."]}, "run_times": ["a search for a fragment's layers with the learned potential PET-MAD (226 atoms): 3,383 s on 16 vCPUs (AMD EPYC).", "anneals by molecular dynamics, and relaxations with a learned potential, and not DFT (136 atoms): 85 s on one shared H100.", "relaxations with a learned potential, and not DFT, 2 runs (136 to 138 atoms): 2 s each on one shared H100.", "rev-vdW-DF2 relaxation of a slab in our DFT code, 9 runs (136 to 138 atoms): 332 to 673 s each on 16 vCPUs (AMD EPYC, Intel Xeon).", "a run of our DFT code that needed more memory (136 atoms): 284 s on 16 vCPUs (AMD EPYC).", "rev-vdW-DF2 single point on a slab in our DFT code, with a search for lower electronic states (136 atoms): 433 s on 32 vCPUs (Intel Xeon).", "a search for a fragment's poses with the learned potential PET-MAD (102 atoms): 205 s on 16 vCPUs (AMD EPYC).", "a search for a fragment's poses among spectators with the learned potential PET-MAD (138 atoms): 1,256 s on 16 vCPUs (Intel Xeon).", "rev-vdW-DF2 single point on a slab in our DFT code, with a search for lower electronic states, 4 runs (136 to 138 atoms): 87 to 1,111 s each on 16 vCPUs (AMD EPYC, Intel Xeon).", "r²SCAN+rVV10 single point on a slab in our DFT code, with a search for lower electronic states, 3 runs (136 to 138 atoms): 457 to 1,295 s each on 16 vCPUs (AMD EPYC, Intel Xeon).", "optB88-vdW single point on a slab in our DFT code, with a search for lower electronic states, 3 runs (136 to 138 atoms): 118 to 174 s each on 16 vCPUs (AMD EPYC).", "RPBE single point on a slab in our DFT code, with a search for lower electronic states, 3 runs (136 to 138 atoms): 88 to 239 s each on 16 vCPUs (AMD EPYC, Intel Xeon).", "rev-vdW-DF2 force constants of an adsorbate by finite differences in our DFT code (138 atoms): 391 s on 16 vCPUs (AMD EPYC).", "rev-vdW-DF2 relaxation with a molecule's height held in our DFT code, with the learned potential PET-MAD choosing the steps, 2 runs (138 atoms): 254 to 314 s each on 16 vCPUs (AMD EPYC)."]}